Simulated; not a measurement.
{"formula": "Ti2Te3Se", "space_group": "Pm", "property": "orbital make-up of the electronic states", "method": {"name": "r²SCAN+rVV10, with Löwdin's projections of the states", "program": "our DFT code", "known_error": "In our tests on 61 crystals, our DFT code and VASP agreed within 0.05 eV on a centre and 1 point on a share nine times in ten, but another choice of orbitals often changes a share by 10 to 60% of itself, and typically moves a centre by 0.1 eV, or by 0.3 for an early metal's d and 0.7 for a metal's p."}, "notes": ["Our DFT code projects the states on free atoms' orbitals, made orthogonal by Löwdin's method, and our own script averages over energy, so counts and shares are approximate.", "A shell's centre is the mean energy of the middle 80% of its filled states, over all its element's atoms, and its marks are the means around their 10% and 90% points. Its count includes its share of the bonds, so a formally empty shell has one too.", "Energies are from the Fermi level, and states are counted down to −17 eV. A shell may have gaps between its marks, so its centre is a mean and needn't be a level. Weight in a distant band can pull a mark far out, and the centre too.", "Densities of states are of both spins, and are converged to about 5%, except beside narrow peaks and in dips. Those at the Fermi level are averaged over about 0.1 eV, so beside a steep edge they take in its tail.", "The rest of the states lies in shells that aren't named, such as most elements' outer s, or in no orbital, as between the atoms. Most metals' empty p shells aren't projected on, so their neighbours' counts and shares take in part of that weight.", "These states are calculated without spin–orbit coupling, which would split Se 4p and Te 5p."], "structure": {"cell": {"a": 6.444, "b": 3.71, "c": 6.584, "beta": 90.28}, "sites": [["Ti", "1a", 0, 0, 0], ["Ti", "1b", 0.4832, 0.5, 0.9938], ["Te", "1a", 0.3224, 0, 0.7235], ["Te", "1a", 0.6597, 0, 0.2505], ["Te", "1b", 0.8233, 0.5, 0.7342], ["Se", "1b", 0.1592, 0.5, 0.2133]], "relaxed_in": "r²SCAN+rVV10", "starting_structure": "a calculated one from the Open Quantum Materials Database"}, "values": {"filled_shells": {"Ti 3d": {"electrons_per_atom": 2.8, "centre_eV": -2.55, "lower_mark_eV": -6.1, "upper_mark_eV": -0.8}, "Te 5s": {"electrons_per_atom": 1.8, "centre_eV": -11.21, "lower_mark_eV": -12.0, "upper_mark_eV": -8.4}, "Te 5p": {"electrons_per_atom": 4.3, "centre_eV": -2.79, "lower_mark_eV": -4.7, "upper_mark_eV": -1.1}, "Se 4p": {"electrons_per_atom": 4.5, "centre_eV": -3.4, "lower_mark_eV": -4.8, "upper_mark_eV": -1.7}}, "states_at_the_fermi_level_per_eV_per_atom": 0.34, "mean_states_per_eV_per_atom_in_ranges_from_the_fermi_level": {"−1.5 to 0 eV": 0.45, "−0.3 to 0 eV": 0.22, "0 to 0.3 eV": 0.55, "0 to 1.5 eV": 1.12}, "shares_at_the_fermi_level_percent": {"Ti 3d": 74, "Te 5p": 17, "Se 4p": 4, "Te 5s": 1, "the rest": 4}, "states_at_the_fermi_level_per_eV_per_atom_of_its_element": {"Ti 3d": 0.75, "Te 5s": 0.006, "Te 5p": 0.12, "Se 4p": 0.089}}, "ground_state": {"method": "r²SCAN+rVV10", "program": "our DFT code", "energy_above_hull_meV_per_atom": 6, "magnetic_order": "none"}, "notes_on_the_results": {"notes": ["Within 1.5 eV of the Fermi level the density of states, per eV and atom and averaged over about 0.1 eV, is highest (2.71) at +1.25 eV. Within 1.5 eV of the Fermi level it is lowest (0.20) at −0.25 eV."]}, "run_times": {"this_property": ["Our DFT code, r²SCAN+rVV10 single point with density of states (6 atoms, 360 k-points, 1,800-point k-mesh for the density of states): 43 s on 16 vCPUs (AMD EPYC)."]}}